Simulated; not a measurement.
{"formula": "V3GeC", "space_group": "Cmcm", "property": "dilute substitutional solute", "of": {"solute": "Cu"}, "method": {"name": "r²SCAN supercell, relaxed in a fixed cell and corrected for its strain", "program": "dft", "known_error": "In pure non-magnetic metals, plain r²SCAN missed 22 measured heats of solution by 0.13 eV on average and up to 0.5, 32 changes of volume by 0.6 Å³ and up to 3.8, with transition metals' the worst, and 18 bindings with a vacancy by 0.07 eV and up to 0.2, and all three heats at saturation were 0.3 to 0.7 eV too high; no compound was checked."}, "notes": ["One atom of Cu took the place of one of Ge or V or C in a supercell of 80 atoms that repeats every 9.9 Å, and the atoms were relaxed in the fixed cell. Each of four unlike sites was calculated.", "An element's sites are numbered in the order in which the structure lists them."], "caution": "Some of these results are doubtful; see the notes after them.", "values": {"replaces": "Ge", "heat_of_solution_from_its_element_eV": 0.45, "chemical_potential_of_the_replaced_atom_for_that_heat_from_its_element_eV": -0.7, "heat_of_solution_at_saturation_eV": 0.45, "change_of_volume_Å3_per_solute_atom": -1.6}, "structure": {"cell": {"a": 3.058, "b": 9.949, "c": 7.819}, "sites": [["V", "4c", 0, 0.0413, 0.25], ["V", "8f", 0, 0.3702, 0.0484], ["Ge", "4c", 0, 0.7438, 0.25], ["C", "4a", 0, 0, 0]], "relaxed_in": "r²SCAN", "starting_structure": "a calculated one from the Materials Project"}, "ground_state": {"method": "r²SCAN", "program": "dft", "energy_above_hull_meV_per_atom": 0, "magnetic_order": "none"}, "notes_on_the_results": {"notes": ["Its heat of solution on Ge is 0.45 eV, counted from fcc Cu (space group Fm-3m). That is for the growth of the host that favours the solute most, with a chemical potential, counted from the element at 0 K, of −0.70 eV for Ge, in equilibrium with solid V₁₀Ge₆C (structure by analogy) and solid V₂C (structure by analogy). The heat would be 1.60 eV on V1, 1.84 eV on V2 and 3.80 eV on C, in the growth that favours each. So those differences needn't be site preferences. The Cu prefers the site of Ge to that of V1 by 1.24 eV where the host is grown poorest in Ge or C, and the site of Ge to that of V1 by 1.02 eV where it is poorest in V. None of the compounds of Cu that were calculated would form first in that growth, so the heat at saturation is the same. The higher the heat at saturation, the less dissolves.", "With the Cu on Ge, relaxing moves the nearest atoms: 9 V by 0.01 Å outwards on average. The Cu stays on the site, and as nearest neighbours has 9 V at 2.53 to 2.98 Å and 2 Ge at 2.96 Å. By the cell's stress and the host's bulk modulus, each atom of Cu would shrink the crystal by 1.6 Å³, or 13% of a mean atom's volume. The Cu has next to no moment.", "On V1 the Cu would change the volume by +0.5 Å³, and has 2 C at 1.98 Å. On V2 it would change the volume by +0.5 Å³, and has 2 C at 2.09 Å and 1 Ge at 2.49 Å. On C it would change the volume by +11.6 Å³, ends 0.51 Å off the site, and has 6 V at 2.19 to 2.51 Å and 1 Ge at 2.63 Å.", "No site between the atoms was calculated. Each cell was relaxed again after the Cu had been pushed 0.3 Å off its place, so that no symmetry could hold it. That lowered the cell's energy by 0.02 eV for the lone Cu on C, and the results above are for that form. A lower form may still have been missed. Zero-point motion and the entropy of vibrations are left out."]}, "run_times": {"this_property": ["Choice of a supercell: 3 s on 16 vCPUs (AMD EPYC).", "r²SCAN single point (10 atoms, 1,200 k-points): 4 s on one H100 GPU.", "r²SCAN single point, 12 runs: from 37 s (10 atoms, 1,200 k-points) to 5.0 min (80 atoms, 150 k-points) on 16 vCPUs (AMD EPYC), summing to 29 min.", "r²SCAN relaxation in a fixed cell, 13 runs (80 atoms, 3×3×3 k-mesh): from 46 s (5 steps) to 3.5 min (7 steps) on 16 vCPUs (AMD EPYC), summing to 23 min.", "Together these used 14 vCPU-hours and 4 s of an H100.", "Its runs, timed or not, include those on the perfect crystal, but not any shared ones behind its elements' energies and its competing phases."]}}